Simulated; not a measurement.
{"formula": "GdZnAsO", "space_group": "P4/nmm", "property": "Mössbauer parameters", "of": {"nucleus": "155Gd"}, "method": {"name": "r²SCAN", "program": "dft", "known_error": "In our tests its isomer shifts missed 17 measured ones by 0.02 mm/s on average, of a range of 0.7."}, "notes": ["The parameters are for atoms at rest. Velocities are for the γ ray of 86.5 keV. The coupling is eQVzz, for the ground level's tabulated quadrupole moment Q of +1270 mb (Stone, IAEA, INDC(NDS)-0833, 2021).", "The isomer shift is against a source in SmPd₃, from the density at the nucleus by a straight line that is fitted to the measured shifts of 17 sites. Thirteen of those sites are in closely related silicides, and none is in an oxide. In our tests on three metals, Vzz was 0.4 to 1.6 times the measured one.", "Spin–orbit coupling is left out, which can move the gradients at and beside Gd. In our tests it moved some heavy elements' by next to nothing, and Bi's in Bi₂Se₃ by over half.", "The gradients are those of the magnetic state, whose order, uneven filling of the orbitals or slight distortion can give a site a gradient or an asymmetry that the structure's symmetry forbids.", "The remaining notes are on the crystal's structure and ground state.", "The gap in r²SCAN is typically 20 to 30% too narrow, by our tests.", "r²SCAN can choose the wrong magnetic order, or give one to a crystal that really has none."], "structure": {"origin_choice": 2, "cell": {"a": 3.967, "c": 8.923}, "sites": [["Gd", "2c", 0.25, 0.25, 0.3738], ["Zn", "2a", 0.75, 0.25, 0], ["As", "2c", 0.25, 0.25, 0.822], ["O", "2b", 0.75, 0.25, 0.5]], "relaxed_in": "r²SCAN", "starting_structure": "a calculated one from the Materials Project"}, "values": {"sites": {"Gd": {"isomer_shift_mm_per_s": 0.53, "quadrupole_coupling_mm_per_s": 6.93, "Vzz_1e21_V_per_m2": 15.7, "asymmetry": 0, "Vzz_axis": "along c"}}}, "ground_state": {"method": "r²SCAN", "program": "dft", "energy_above_hull_meV_per_atom": 0, "magnetic_order": "antiferromagnetic"}, "notes_on_the_results": {"notes": ["No hyperfine field is given, since in our tests at Eu and Gd its contact part was 3 to 8 times the whole measured field."]}, "run_times": {"this_property": ["r²SCAN single point with electric field gradients (8 atoms, 294 k-points, spin-polarised): 47 s on 4 vCPUs (AMD EPYC)."]}}